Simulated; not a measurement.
{"formula": "CaSc5Al3", "space_group": "P6_3/mcm", "property": "electric field gradients and quadrupole couplings", "method": {"name": "r²SCAN", "program": "dft", "known_error": "In our tests on 74 crystals, none a known magnet or with a U, 83 quadrupole couplings lay typically 10% from the measured ones, but small ones can be far off, and in four salts with nearly degenerate d orbitals Fe's Mössbauer splittings were mostly 1.6 to 3 times too large."}, "notes": ["The gradients are for atoms at rest. Vzz is the tensor's principal value of largest size. A coupling is the size of eQVzz/h, for the isotope's tabulated quadrupole moment Q (Stone, IAEA, INDC(NDS)-0833, 2021). A site's number counts its element's sites in the structure's order.", "The gradients are those of the magnetic state, whose order, uneven filling of the orbitals or slight distortion can give a site a gradient or an asymmetry that the structure's symmetry forbids. Where it makes a site's atoms differ, the largest is given. An NQR line leaves out the hyperfine field of that order, which would split it."], "caution": "Some of these results are doubtful; see the notes after them.", "structure": {"cell": {"a": 8.589, "c": 6.285}, "sites": [["Ca", "2b", 0, 0, 0], ["Sc", "4d", "1/3", "2/3", 0], ["Sc", "6g", 0.3337, 0, 0.25], ["Al", "6g", 0.6588, 0, 0.25]], "relaxed_in": "r²SCAN", "starting_structure": "a calculated one from the Alexandria database"}, "values": {"sites": {"Ca": {"Vzz_1e21_V_per_m2": 0.72, "asymmetry": 0.0, "isotope": "43Ca", "quadrupole_coupling_size_MHz": 0.711, "highest_NQR_line_MHz": 0.152}, "Sc1": {"Vzz_1e21_V_per_m2": -1.44, "asymmetry": 0.0, "isotope": "45Sc", "quadrupole_coupling_size_MHz": 7.66, "highest_NQR_line_MHz": 1.64}, "Sc2": {"Vzz_1e21_V_per_m2": -1.22, "asymmetry": 0.32, "isotope": "45Sc", "quadrupole_coupling_size_MHz": 6.5, "highest_NQR_line_MHz": 1.38}, "Al": {"Vzz_1e21_V_per_m2": 0.97, "asymmetry": 0.76, "Vzz_axis": "along c", "isotope": "27Al", "quadrupole_coupling_size_MHz": 3.42, "highest_NQR_line_MHz": 0.942}}}, "ground_state": {"method": "r²SCAN", "program": "dft", "energy_above_hull_meV_per_atom": 59, "magnetic_order": "ferromagnetic", "kind_of_order_is_decided_in_this_method": false}, "notes_on_the_results": {"notes": ["By Löwdin's projections, Al's p orbital along the axis of Vzz holds 0.93 electrons, and the two across it 0.99 each on average. These counts move charge from anions to cations, so they compare only between sites with like neighbours, and to about 0.03 electron. In our tests an imbalance of under 0.2 electron followed the gradient poorly.", "At Ca, Sc1 and Sc2, a coarser mesh of k-points may change the gradient by up to a quarter, or by 0.04 × 10²¹ V/m² where it is small.", "The remaining notes are on the crystal's structure and ground state.", "The magnetic order is undecided, since the lowest states are too close to rank with confidence. DFT often gives a metal weak moments that the real one lacks, so this one's may not be real."]}, "run_times": {"this_property": ["r²SCAN single point with electric field gradients, 2 runs (18 atoms, spin-polarised): 36 s (288 k-points) and 57 s (640 k-points) on 16 vCPUs (AMD EPYC).", "r²SCAN single point (18 atoms, 288 k-points, spin-polarised): 38 s on 16 vCPUs (AMD EPYC).", "Together these used 35 vCPU-minutes."]}}